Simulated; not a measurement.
{"formula": "Be4Si2O7(OH)2", "space_group": "Cmc2_1", "property": "formation and cohesive energy", "units": {"formation energy": "eV per atom", "cohesive energy": "eV per atom"}, "notes": ["The measured volume is a single paper's, mostly at room temperature, and other papers' can differ from it by 1 or 2%.", "These energies are for 0 K, without zero-point motion, and without spin–orbit coupling unless their method names it.", "The starting structure is a measured one from the Crystallography Open Database, with 34 atoms in the primitive cell.", "A method without structure_from relaxed the crystal itself. Its time sums all of its runs on this crystal, with any search of magnetic orders. A method with structure_from starts from that ground state, whose runs its time leaves out, and so does one with relaxed_again_from, which then relaxes the crystal by its own method. Runs on elements and free atoms, which many crystals share, are mostly left out too. Machines differ, so like runs' times can differ severalfold. K-points are counted before symmetry."], "calculated": {"the local density approximation": [{"method": "LDA", "program": "our DFT code", "notes": ["Its PAW files were made for PBE, and in tests two programs' LDA formation energies typically differed by 0.01 eV per atom, and by 0.02 in oxides."], "values": {"formation energy": -2.793}, "volume_above_measured_percent": -5.0, "vCPU_hours": 0.13, "longest_run": "Our DFT code, LDA single point (34 atoms, 144 k-points): 18 s on 4 vCPUs (AMD EPYC)"}], "GGAs": [{"method": "BLYP", "program": "our DFT code", "values": {"formation energy": -2.595}, "volume_above_measured_percent": 5.9, "vCPU_hours": 0.12, "longest_run": "Our DFT code, BLYP single point (34 atoms, 120 k-points): 16 s on 4 vCPUs (AMD EPYC)"}, {"method": "PBE", "program": "our DFT code", "values": {"formation energy": -2.464}, "volume_above_measured_percent": 3.3, "vCPU_hours": 0.11, "longest_run": "Our DFT code, PBE single point (34 atoms, 120 k-points): 18 s on 4 vCPUs (AMD EPYC)"}, {"method": "PBEsol", "program": "our DFT code", "values": {"formation energy": -2.538}, "volume_above_measured_percent": -0.5, "vCPU_hours": 0.13, "longest_run": "Our DFT code, PBEsol single point (34 atoms, 120 k-points): 18 s on 4 vCPUs (AMD EPYC)"}, {"method": "revPBE", "program": "our DFT code", "values": {"formation energy": -2.327}, "volume_above_measured_percent": 6.4, "vCPU_hours": 0.12, "longest_run": "Our DFT code, revPBE single point (34 atoms, 120 k-points): 18 s on 4 vCPUs (AMD EPYC)"}, {"method": "RPBE", "program": "our DFT code", "values": {"formation energy": -2.317}, "volume_above_measured_percent": 7.2, "vCPU_hours": 0.15, "longest_run": "Our DFT code, RPBE single point (34 atoms, 120 k-points): 20 s on 4 vCPUs (AMD EPYC)"}], "GGAs with dispersion forces": [{"method": "BEEF-vdW", "program": "VASP 6.6.1", "values": {"formation energy": -2.465}, "volume_above_measured_percent": 4.2}, {"method": "optB86b-vdW", "program": "VASP 6.6.1", "values": {"formation energy": -2.598}, "volume_above_measured_percent": -0.3}, {"method": "optB88-vdW", "program": "VASP 6.6.1", "values": {"formation energy": -2.677}, "volume_above_measured_percent": 0.3}, {"method": "PBE+D3", "program": "our DFT code", "values": {"formation energy": -2.485}, "volume_above_measured_percent": -0.9, "vCPU_hours": 0.12, "longest_run": "Our DFT code, PBE+D3 single point (34 atoms, 120 k-points): 18 s on 4 vCPUs (AMD EPYC)"}, {"method": "rev-vdW-DF2", "program": "VASP 6.6.1", "values": {"formation energy": -2.594}, "volume_above_measured_percent": 0.2}, {"method": "revPBE+D3", "program": "our DFT code", "values": {"formation energy": -2.365}, "volume_above_measured_percent": -2.3, "vCPU_hours": 0.17, "longest_run": "Our DFT code, revPBE+D3 single point with band energies (34 atoms, 32 k-points, bands at 64 k-points): 19 s on 16 vCPUs (Intel Xeon)"}, {"method": "rVV10", "program": "VASP 6.6.1", "values": {"formation energy": -2.597}, "volume_above_measured_percent": 1.6}, {"method": "vdW-DF-cx", "program": "VASP 6.6.1", "values": {"formation energy": -2.545}, "volume_above_measured_percent": -0.5}, {"method": "vdW-DF2", "program": "VASP 6.6.1", "values": {"formation energy": -2.695}, "volume_above_measured_percent": 4.9}, {"method": "vdW-DF3-opt2", "program": "VASP 6.6.1", "values": {"formation energy": -2.626}, "volume_above_measured_percent": -0.6}], "meta-GGAs": [{"method": "LAK", "program": "VASP 6.6.1", "values": {"formation energy": -2.658}, "volume_above_measured_percent": 0.7}, {"method": "MS2", "program": "VASP 6.6.1", "values": {"formation energy": -2.525}, "volume_above_measured_percent": -0.8}, {"method": "revTPSS", "program": "VASP 6.6.1", "notes": ["In our tests this functional took one or more elements, which it isn't run on, to energies that seem too low by over 0.1 eV per atom. A compound could do the same."], "values": {"formation energy": -2.46}, "volume_above_measured_percent": 1.7}, {"method": "r²SCAN", "program": "our DFT code", "values": {"formation energy": -2.672, "cohesive energy": 5.89}, "volume_above_measured_percent": -0.5, "vCPU_hours": 0.27, "longest_run": "Our DFT code, r²SCAN single point (34 atoms, 32 k-points, spin-polarised): 18 s on 4 vCPUs (AMD EPYC)"}, {"method": "r²SCAN", "program": "VASP 6.6.1", "values": {"formation energy": -2.669, "cohesive energy": 5.87}, "volume_above_measured_percent": -0.1}, {"method": "r²SCAN+D3", "program": "our DFT code", "values": {"formation energy": -2.686}, "volume_above_measured_percent": -2.3, "vCPU_hours": 0.21, "longest_run": "Our DFT code, r²SCAN+D3 single point (34 atoms, 32 k-points, spin-polarised): 14 s on 4 vCPUs (AMD EPYC)"}, {"method": "r²SCAN+D4", "program": "our DFT code", "values": {"formation energy": -2.712}, "volume_above_measured_percent": -2.0, "vCPU_hours": 0.25, "longest_run": "Our DFT code, r²SCAN+D4 relaxation (34 atoms, 32 k-points, 7 steps): 18 s on 16 vCPUs (Intel Xeon)"}, {"method": "r²SCAN+rVV10", "program": "our DFT code", "values": {"formation energy": -2.709, "cohesive energy": 5.97}, "volume_above_measured_percent": -2.0, "vCPU_hours": 0.29, "longest_run": "Our DFT code, r²SCAN+rVV10 single point with band energies (34 atoms, 32 k-points, bands at 65 k-points): 26 s on 16 vCPUs (AMD EPYC)"}, {"method": "SCAN", "program": "VASP 6.6.1", "values": {"formation energy": -2.705}, "volume_above_measured_percent": -1.6}], "hybrid functionals": [{"method": "B3LYP", "program": "our DFT code", "values": {"formation energy": -2.723}, "volume_above_measured_percent": 2.7, "vCPU_hours": 0.61, "longest_run": "Our DFT code, B3LYP relaxation (34 atoms, 12 k-points, 7 steps): 46 s on 16 vCPUs (Intel Xeon)"}, {"method": "HSE06", "program": "our DFT code", "values": {"formation energy": -2.583}, "volume_above_measured_percent": 0.5, "vCPU_hours": 0.46, "longest_run": "Our DFT code, HSE06 single point with band energies (34 atoms, 32 k-points, bands at 1 k-point): 27 s on 16 vCPUs (AMD EPYC)"}, {"method": "HSE06+D3", "program": "our DFT code", "values": {"formation energy": -2.595}, "volume_above_measured_percent": -3.3, "vCPU_hours": 0.61, "longest_run": "Our DFT code, HSE06 single point with band energies (34 atoms, 32 k-points, bands at 2 k-points): 43 s on 16 vCPUs (AMD EPYC)"}, {"method": "HSEsol", "program": "our DFT code", "values": {"formation energy": -2.655}, "volume_above_measured_percent": -2.1, "vCPU_hours": 1.1, "longest_run": "Our DFT code, HSEsol relaxation (34 atoms, 12 k-points, 6 steps): 1.9 min on 16 vCPUs (AMD EPYC)"}, {"method": "PBE0", "program": "our DFT code", "values": {"formation energy": -2.585}, "volume_above_measured_percent": 0.4, "vCPU_hours": 0.63, "longest_run": "Our DFT code, PBE0 single point with band energies (34 atoms, 32 k-points, bands at 1 k-point): 40 s on 16 vCPUs (Intel Xeon)"}, {"method": "r²SCAN0", "program": "our DFT code", "values": {"formation energy": -2.73}, "volume_above_measured_percent": -1.8, "vCPU_hours": 0.56, "longest_run": "Our DFT code, r²SCAN0 single point with band energies (34 atoms, 32 k-points, bands at 1 k-point): 35 s on 16 vCPUs (AMD EPYC)"}, {"method": "r²SCANh", "program": "our DFT code", "values": {"formation energy": -2.696}, "volume_above_measured_percent": -1.0, "vCPU_hours": 0.65, "longest_run": "Our DFT code, r²SCANh single point with band energies (34 atoms, 32 k-points, bands at 1 k-point): 63 s on 16 vCPUs (Intel Xeon)"}]}, "without_a_value": [{"methods": ["AM05 in VASP"], "why": "It ran, and gave no value of this that we count. Its report says: Elemental O couldn't be calculated in AM05, so there is no formation energy."}, {"methods": ["OFR2 in VASP"], "why": "Our set-up doesn't run it."}]}